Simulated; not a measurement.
{"formula": "TiO2", "space_group": "Pbca", "property": "point defect", "of": {"defect": "Cl on O's site", "site": ["O", "8c", 0.1829, 0.5103, 0.3511]}, "method": {"name": "r²SCAN supercell at one k-point, searched from several starting structures in PBEsol, relaxed in VASP, given its energies by single points in our DFT code, corrected for its size, and set against HSE06's band edges", "program": "VASP 6.6.1 for the supercells' structures, with our DFT code for their energies, our DFT code for the band edges and the permittivity, and pydefect 0.10.1 for the correction", "known_error": "Twenty donors' levels were 0.15 eV from measured ones on average, but the seven deeper than 0.1 eV were 0.4 off and the worst 1.4; formation energies were 0.5 eV off for Schottky and Frenkel pairs, nearly all in halides, and a like calculation of neutral oxygen vacancies was 0.8 eV off. All those tests but the oxygen vacancies' had VASP's energies for the supercells, and not our DFT code's. The cells weren't relaxed again in our DFT code, which would usually change the energies only slightly."}, "notes": ["Charges from +1 to −1 were calculated, in a supercell of 96 atoms whose images lie 10.7 Å apart. There, at one mean-value k-point, away from Γ, VASP relaxed nine defect structures with PBEsol, and then, with r²SCAN, the best at each charge that the defect held. A relaxation stops, often at its first step in the second functional, once it is predicted to gain under 4 meV more in the first or 8 meV in the second, and that gain is counted. One that runs out of steps may have up to 50 meV left. The size correction (after Kumagai and Oba) uses a static permittivity of 51 to 78 by axis. Of two sites it is on the one that is lowest at a charge of +1, by 0.08 eV in PBEsol. Its other charges were started only there, and on another site its levels may differ.", "Only the nearest neighbours are listed, so longer bonds may be left out. In such a compound of Ti, HSE06's gap may be too wide as well as too narrow, and the levels' depths err with it. The edges' error also passes into the formation energies of charged states, and of those with a shallow or localised carrier.", "The remaining notes are on the crystal's structure and ground state.", "The gap in r²SCAN is typically 20 to 30% too narrow, by our tests."], "caution": "Some of these results are doubtful; see the notes after them.", "values": {"host_band_gap_eV": 3.87, "stable_charges": [1, 0], "further_charges_may_be_stable": true, "transition_levels": [{"charges": "+1/0", "above_valence_band_eV": null, "below_conduction_band_eV": null}], "formation_energy_with_fermi_level_at_valence_band_top_eV": {"+1": -1.72, "0": null}, "formation_energy_with_fermi_level_in_mid_gap_eV": 0.22, "growth_for_these_energies": {"favours_the_defect": "most", "chemical_potentials_from_elements_at_0_K_eV": {"Cl": -1.85, "O": -3.92}, "in_equilibrium_with": ["solid TiCl₃ from the Materials Project", "solid Ti₆O₁₁ from the Materials Project"]}, "unpaired_electrons": {"+1": 0, "0": 1}}, "structure": {"cell": {"a": 5.135, "b": 9.189, "c": 5.454}, "sites": [["Ti", "8c", 0.1382, 0.129, 0.0944], ["O", "8c", 0.0353, 0.7302, 0.11], ["O", "8c", 0.1829, 0.5103, 0.3511]], "relaxed_in": "r²SCAN", "starting_structure": "a measured one from the Crystallography Open Database"}, "ground_state": {"method": "r²SCAN", "program": "our DFT code", "energy_above_hull_meV_per_atom": 0, "magnetic_order": "none"}, "notes_on_the_results": {"notes": ["Aligned by the mean electrostatic potential, HSE06's valence-band top lies 0.63 eV below r²SCAN's, and its conduction-band bottom 0.51 eV above r²SCAN's, whose gap is 2.72 eV with the supercell's settings. Unless it is said below, a deep level stays put while those edges move, so its depth changes by that edge's shift.", "The formation energies and levels are from single points in our DFT code with r²SCAN, at the same k-point, on the structures that VASP relaxed: the perfect cell's and the defect's at a charge of +1, and also as the trapped electron distorts it. The elements' energies are our DFT code's too, as the chemical potentials are. The structures, the spins and the orbitals that decide which states count are VASP's. So are r²SCAN's own gap and band edges above.", "It isn't known whether the defect can turn negative.", "At a charge of +1, it has 3 Ti at 2.28 to 2.41 Å and 5 O at 2.69 to 2.75 Å, where O had 3 Ti at 1.86 to 2.00 Å and 5 O at 2.49 to 2.82 Å, and lies 0.4 Å off the site. At a charge of 0 the defect has the localised electron. 35% of its orbital is on one Ti, with 21% in all on two more Ti nearby. The first Ti's 5 bonds to O, of 1.83 to 2.03 Å, change by between −0.01 and +0.07 Å, and its bond to Cl, of 2.28 Å, lengthens by 0.03 Å.", "At a charge of −1 the extra electrons spread widely from each of the search's usual starting structures that settled in PBEsol, whose conduction band lies too low. So four distorted starting structures were relaxed again at a k-point where that band lies 0.29 eV higher. None gave a settled structure with those electrons localised in the gap. A DX centre isn't ruled out.", "These further numbers aren't settled. The distortion that traps the electron costs 0.44 eV, so that its light would peak at 3.33 eV.", "At a charge of 0 the electron is loosely trapped. In our tests such ones came out up to 1.1 eV deeper than in HSE06, so that charge's energy and levels aren't settled.", "These numbers aren't settled, and are only for information. With the Fermi level at the valence-band top, the formation energy came out at 2.06 eV at a charge of 0. A localised carrier's energy is from an orbital of the distorted cell without it, and moves with its band edge from r²SCAN to HSE06. Counted from the valence-band top, the runs put the level (+1/0) at 3.77 eV.", "Cl₂ and O₂ are taken as no richer than at 1000 K and 1 bar, and all else is at 0 K. With the Fermi level less than 1.72 eV above the valence-band top its energy is below zero, so it would form until it had pushed the Fermi level back.", "Another form of this crystal is 5 meV per atom lower, so this one may be unstable to a distortion that this supercell can't hold."]}, "run_times": {"this_property": ["Our DFT code, r²SCAN single point, 4 runs: from 10 s (24 atoms, 36 k-points) to 42 s (96 atoms, 1 k-point) on 4 vCPUs, summing to 2.0 min.", "Our DFT code, HSE06 single point with band energies (24 atoms, 54 k-points, bands at 1 k-point): 77 s on 16 vCPUs (AMD EPYC).", "Our DFT code, r²SCAN single point with band energies, 2 runs (24 atoms, 72 k-points): 15 s (bands at 4 k-points) and 37 s (bands at 14 k-points) on 4 vCPUs.", "Our DFT code, r²SCAN DFPT Γ-point phonons, permittivity and Born charges with their ground state (24 atoms, 72 k-points, further k-points of its own for the field's response): 79 s on 16 vCPUs (AMD EPYC).", "pydefect, finite-size charge corrections, 16 runs: 2 to 4 s each on 4 vCPUs, summing to 41 s.", "Its runs, timed or not, include those on the perfect crystal, and any on an element, but not those behind its hull of competing phases."]}}